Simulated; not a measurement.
{"formula": "CeO2", "space_group": "Fm-3m", "property": "point defect", "of": {"defect": "Cl on O's site"}, "method": {"name": "r²SCAN supercell at one k-point, searched from several starting structures in PBEsol, corrected for its size, and set against HSE06's band edges, with the energies of the states that are stable or nearly so from a larger supercell of 117 atoms", "program": "VASP 6.6.1, with our DFT code for the band edges and the permittivity, and pydefect 0.10.1 for the correction", "known_error": "Twenty donors' levels were 0.15 eV from measured ones on average, but the seven deeper than 0.1 eV were 0.4 off and the worst 1.4; formation energies were 0.5 eV off for Schottky and Frenkel pairs, nearly all in halides, and a like calculation of neutral oxygen vacancies was 0.8 eV off; those tests had no larger supercell."}, "notes": ["Charges from +1 to −1 were calculated, in a supercell of 60 atoms whose images lie 10.2 Å apart. There, at one mean-value k-point, away from Γ, VASP relaxed eight defect structures with PBEsol, and then, with r²SCAN, the best at each charge that the defect held. A relaxation stops, often at its first step in the second functional, once it is predicted to gain under 4 meV more in the first or 8 meV in the second, and that gain is counted. One that runs out of steps may have up to 50 meV left. The size correction (after Kumagai and Oba) uses a static permittivity of 29.", "The remaining notes are on the crystal's structure and ground state.", "The gap in r²SCAN is typically 20 to 30% too narrow, by our tests."], "caution": "Some of these results are doubtful; see the notes after them.", "structure": {"cell": {"a": 5.438}, "sites": [["Ce", "4a", 0, 0, 0], ["O", "8c", 0.25, 0.25, 0.25]], "relaxed_in": "r²SCAN", "starting_structure": "a measured one from the Crystallography Open Database"}, "values": {"host_band_gap_eV": 3.51, "stable_charges": [1], "further_charges_may_be_stable": true, "transition_levels": [], "formation_energy_with_fermi_level_at_valence_band_top_eV": {"+1": -0.2}, "formation_energy_with_fermi_level_in_mid_gap_eV": 1.55, "growth_for_these_energies": {"favours_the_defect": "most", "chemical_potentials_from_elements_at_0_K_eV": {"Cl": -2.36, "O": -3.25}, "in_equilibrium_with": ["solid CeOCl from the Materials Project"]}}, "ground_state": {"method": "r²SCAN", "program": "our DFT code", "energy_above_hull_meV_per_atom": 0, "magnetic_order": "none"}, "notes_on_the_results": {"notes": ["Aligned by the mean electrostatic potential, HSE06's valence-band top lies 0.56 eV below r²SCAN's, and its conduction-band bottom 0.79 eV above r²SCAN's, whose gap is 2.16 eV with the supercell's settings. Unless it is said below, a deep level stays put while those edges move, so its depth changes by that edge's shift.", "With r²SCAN, VASP also relaxed the states that are stable or nearly so in a larger supercell, of 117 atoms whose images lie 12.8 Å apart, and corrected them likewise. That changed their energies by −0.09 eV at +1 and −0.09 eV at 0 with the electron trapped. The results include those changes, while the structures, the relaxation that follows a capture and any other state's energy are the first cell's. Counting from the valence-band top, the first cell alone gave (+1/0) at 3.12 eV. Not all of that is settled.", "It isn't known whether the defect can turn negative.", "At a charge of +1, it has 4 Ce at 2.61 Å and 6 O at 2.76 Å, where O had 4 Ce at 2.35 Å and 6 O at 2.72 Å. At a charge of 0 the defect has the localised electron. 88% of its orbital is on one Ce. The Ce's 7 bonds to O, of 2.20 to 2.51 Å, lengthen by 0.06 Å, and its bond to Cl, of 2.61 Å, lengthens by 0.02 Å.", "The following capture's numbers are only for information, and aren't settled, since the energy of one of its two charges isn't. At a charge of 0 the defect can capture a hole from the valence-band top, which frees 3.12 eV. The atoms then move, by 0.9 amu^½ Å in mass-weighted distance, and give 0.46 eV to phonons, so the emission peaks at 2.66 eV. Of that relaxation, 0.20 eV is the correction for the cell's size, mostly for the ions' polarisation beyond it. The motion and its forces are only those within the cell. By the forces that set off that motion, the phonons' mean energy is 62 meV, and so the Huang–Rhys factor is 7.4. That makes the band 0.40 eV wide at half its height in the cold, and 0.44 eV at 300 K. The two states' parabolas cross 3.8 eV up, which is the classical barrier to capture without light. Any error in HSE06's gap passes into these energies.", "Much of the conduction-band bottom lies on Ce, whose 4f levels r²SCAN misplaces, so the defect's levels are less sure than usual. At a charge of −1 the extra electrons spread widely from each of the search's usual starting structures that settled in PBEsol, whose conduction band lies too low. A DX centre isn't ruled out.", "An electron traps itself beside it by 0.39 eV, and in the perfect crystal by 0.26 eV, so the defect hardly binds it, and the energy and levels at a charge of 0 aren't counted.", "These numbers aren't settled, and are only for information. With the Fermi level at the valence-band top, the formation energy came out at 2.92 eV at a charge of 0. A localised carrier's energy is from an orbital of the distorted cell without it, and moves with its band edge from r²SCAN to HSE06. Counted from the valence-band top, the runs put the level (+1/0) at 3.12 eV.", "Cl₂ and O₂ are taken as no richer than at 1000 K and 1 bar, and all else is at 0 K. With the Fermi level less than 0.20 eV above the valence-band top its energy is below zero, so it would form until it had pushed the Fermi level back.", "Only the nearest neighbours are listed, so longer bonds may be left out. HSE06 often makes so wide a gap too narrow, by a few tenths of an eV or, in the widest, by over 2 eV, so levels may lie further from one edge or both than is given, and one just inside the true gap may be missed. The edges' error also passes into the formation energies of charged states, and of those with a shallow or localised carrier."]}, "run_times": {"this_property": ["Our DFT code, r²SCAN single point (3 atoms, 6×6×6 k-mesh): 2 s on 4 vCPUs (AMD EPYC).", "Our DFT code, HSE06 single point with band energies (3 atoms, 6×6×6 k-mesh, bands at 4 k-points): 15 s on 16 vCPUs (AMD EPYC).", "Our DFT code, r²SCAN single point with band energies (3 atoms, 432 k-points, bands at 4 k-points): 3 s on 4 vCPUs (AMD EPYC).", "Our DFT code, r²SCAN DFPT Γ-point phonons, permittivity and Born charges with their ground state (3 atoms, 7×7×7 k-mesh, 8×8×8 k-mesh for the field's response in a reduced basis, 12×12×12 k-mesh for the sum of the electric susceptibility): 41 s on 4 vCPUs (AMD EPYC).", "pydefect, finite-size charge corrections, 12 runs: 2 to 3 s each on 4 vCPUs, summing to 26 s.", "Its runs, timed or not, include those on the perfect crystal, and any on an element, but not those behind its hull of competing phases."]}}